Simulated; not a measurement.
{"formula": "MgHg3Se4", "space_group": "P-43m", "property": "point defect", "of": {"defect": "Hg on Mg's site"}, "method": {"name": "r²SCAN+rVV10 supercell at one k-point, searched from several starting structures in PBEsol, corrected for its size, and set against HSE06's band edges", "program": "VASP 6.6.1, with our DFT code for the band edges and the permittivity, and pydefect 0.10.1 for the correction"}, "notes": ["Charges from +2 to −2 were calculated, in a supercell of 48 atoms whose images lie 10.5 Å apart. There, at one mean-value k-point, away from Γ, VASP relaxed 16 defect structures with PBEsol, and then, with r²SCAN+rVV10, the best at each charge that the defect held. A relaxation stops, often at its first step in the second functional, once it is predicted to gain under 4 meV more in the first or 8 meV in the second, and that gain is counted. One that runs out of steps may have up to 50 meV left. The size correction (after Kumagai and Oba) uses a static permittivity of 18.2, from our DFT code's perturbation theory with r²SCAN. That functional gives this crystal a direct gap of only 0.33 eV, so the permittivity is a rough one, from a coarse k-mesh that avoids the points of high symmetry.", "An electron that might trap itself beside it wasn't sought. Only the nearest neighbours are listed, so longer bonds may be left out.", "The remaining notes are on the crystal's structure and ground state.", "The ground state's two gaps alone don't show whether spin–orbit coupling has inverted the bands."], "caution": "Some of these results are doubtful; see the notes after them.", "structure": {"cell": {"a": 6.089}, "sites": [["Mg", "1a", 0, 0, 0], ["Hg", "3c", 0, 0.5, 0.5], ["Se", "4e", 0.2437, 0.2437, 0.2437]], "relaxed_in": "r²SCAN+rVV10", "starting_structure": "a calculated one, made by putting other elements into a structure from the Materials Project or the Crystallography Open Database and relaxing it with the learned potential PET-OMat"}, "values": {"host_band_gap_eV": 0.77, "stable_charges": [0], "transition_levels": [], "formation_energy_with_fermi_level_at_valence_band_top_eV": {"+2": 0.17, "0": -0.07}, "formation_energy_with_fermi_level_in_mid_gap_eV": -0.07, "growth_for_these_energies": {"favours_the_defect": "most", "chemical_potentials_from_elements_at_0_K_eV": {"Hg": 0.0, "Mg": -2.44}, "in_equilibrium_with": ["the phases into which the crystal would decompose, in its place", "solid HgSe from the Materials Project", "solid MgSe from the Materials Project"]}}, "ground_state": {"method": "r²SCAN+rVV10", "program": "our DFT code", "energy_above_hull_meV_per_atom": 37, "magnetic_order": "none"}, "notes_on_the_results": {"notes": ["Aligned by the mean electrostatic potential, HSE06's valence-band top lies 0.25 eV below r²SCAN+rVV10's, and its conduction-band bottom 0.24 eV above r²SCAN+rVV10's, whose gap is 0.28 eV with the supercell's settings. These values leave out spin–orbit coupling, which narrows the ground state's gap by 0.10 eV. Unless it is said below, a deep level stays put while those edges move, so its depth changes by that edge's shift.", "The defect is neutral at every Fermi level, with no level in the gap. No positive state was found to be stable in the gap (though the crossing (+2/0) lies only 0.12 eV inside the valence band).", "At a charge of 0, it has 4 Se at 2.67 Å, where Mg had 4 Se at 2.57 Å.", "At a charge of +2 it or the atoms near it can rearrange, but the best such structure that was found misses being stable by 0.23 eV where it comes nearest: it has 4 Se at 2.51 to 3.04 Å, where Mg had 4 Se at 2.57 Å, and lies 1.1 Å off the site, and 2 Se atoms have moved 0.9 Å off their sites, and two Se have formed a bond of 2.41 Å.", "These energies put the crystal 37 meV per atom above its competing phases of other formulas, so it is taken as level with them, which narrows the chemical potentials' range or fixes them.", "With the Fermi level at the valence-band top, the formation energy is 2.27 eV at a charge of −1 and 4.73 eV at −2. By these runs those charges are never stable, and in a larger cell the defect may not keep them.", "When neutral it costs about nothing, so it mixes freely with the host.", "Another form of this crystal is 1 meV per atom lower, so this one may be unstable to a distortion that this supercell can't hold.", "The remaining notes are on the crystal's structure and ground state.", "In r²SCAN+rVV10, a gap as narrow as this crystal's is often half the real one, or less."], "on_the_method": {"known_error": "This sort of defect wasn't checked systematically, but donors' levels deeper than 0.1 eV were 0.4 eV from measured ones on average, and anion vacancies' 0.6 eV; formation energies were 0.5 eV off for Schottky and Frenkel pairs, nearly all in halides, and a like calculation of neutral oxygen vacancies was 0.8 eV off."}}, "run_times": {"this_property": ["Our DFT code, r²SCAN single point, 2 runs (8 atoms): 5 s (54 k-points) and 7 s (256 k-points) on 4 vCPUs (AMD EPYC).", "Our DFT code, r²SCAN single point with band energies, 3 runs (8 atoms, 5×5×5 k-mesh): from 6 s (bands at 2 k-points) to 10 s (bands at 36 k-points) on 4 vCPUs (AMD EPYC), summing to 25 s.", "Our DFT code, HSE06 single point with band energies (8 atoms, 5×5×5 k-mesh, bands at 1 k-point): 47 s on 16 vCPUs (AMD EPYC).", "Our DFT code, r²SCAN single point with band energies (8 atoms, 5×5×5 k-mesh, bands at 4 k-points): 7 s on 4 vCPUs (AMD EPYC).", "Our DFT code, r²SCAN DFPT permittivity and Born charges with their ground state (8 atoms, 32 k-points): 3.6 min on 4 vCPUs (AMD EPYC).", "Our DFT code, r²SCAN DFPT Γ-point phonons with their ground state (8 atoms, 32 k-points): 11 min on 4 vCPUs (AMD EPYC).", "pydefect, finite-size charge corrections, 15 runs: 2 to 3 s each on 4 vCPUs (AMD EPYC), summing to 39 s.", "Its runs, timed or not, include those on the perfect crystal, and any on an element, but not those behind its hull of competing phases."]}}